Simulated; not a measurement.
{"formula": "Ca3PtAu3", "space_group": "C2/m", "property": "plasma frequency and Fermi velocity", "method": {"name": "r²SCAN", "program": "The DFT code and BoltzTraP2 26.3.1", "known_error": "In our tests on 28 metals, its plasma frequencies missed the measured ones by 13% in the median and were mostly too high, most of all in the magnets Fe and FeSn, at 1.7 and 2.6 times the measured."}, "notes": ["BoltzTraP2 interpolated the bands from 1530 irreducible k-points. The sums over the Fermi surface are at 300 K, without spin–orbit coupling. The plasma frequency is Drude's, unscreened. All electrons are taken to have one mean free path λ, which isn't calculated. Correlations that make electrons heavier are left out."], "structure": {"cell": {"a": 10.762, "b": 4.114, "c": 15.52, "beta": 106.1}, "sites": [["Ca", "4i", 0.0256, 0, 0.388], ["Ca", "4i", 0.1087, 0, 0.9225], ["Ca", "4i", 0.2387, 0, 0.2394], ["Pt", "4i", 0.2795, 0, 0.6298], ["Au", "4i", 0.3641, 0, 0.4636], ["Au", "4i", 0.3875, 0, 0.9242], ["Au", "4i", 0.4884, 0, 0.7742]], "relaxed_in": "r²SCAN", "starting_structure": "a calculated one from the Alexandria database"}, "values": {"plasma_frequency_eV": 3.38, "rms_fermi_velocity_1e5_m_per_s": 5.81, "resistivity_times_mean_free_path_1e-16_ohm_m2": 26.5, "lowest_plasma_frequency_eV": 3.03, "highest_plasma_frequency_eV": 3.72, "resistivity_times_mean_free_path_along_best_axis_1e-16_ohm_m2": 22.3, "resistivity_times_mean_free_path_along_worst_axis_1e-16_ohm_m2": 33.2}, "ground_state": {"method": "r²SCAN", "program": "dft", "energy_above_hull_meV_per_atom": 43, "magnetic_order": "none"}, "notes_on_the_results": {"notes": ["The plasma frequency is 3.72 eV at 3° from [101], 3.36 along b and 3.03 at 18° from [10−1], with a root mean square of 3.38. On their own k-mesh, these sums have 0.31 states per eV and atom at the Fermi level.", "The resistivity times λ is 22.3 × 10⁻¹⁶ Ω m² at 2° from [101], 26.1 along b and 33.2 at 19° from [10−1], with a harmonic mean of 26.5."]}, "run_times": {"this_property": ["r²SCAN single point with band energies, 8 runs (14 atoms, 144 k-points): from 22 s (bands at 214 k-points) to 1.7 min (bands at 320 k-points) on 16 vCPUs, summing to 8.6 min.", "BoltzTraP2, band interpolation and Boltzmann transport, 4 runs (14 atoms, 6 bands): from 5 s (64 irreducible k-points) to 15 s (1,530 irreducible k-points) on 4 vCPUs (AMD EPYC), summing to 32 s.", "Together these used 2.3 vCPU-hours."]}}